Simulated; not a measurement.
{"formula": "Mg2Ir3In", "space_group": "Cmmm", "property": "orbital make-up of the electronic states", "method": {"name": "r²SCAN, with Löwdin's projections of the states", "program": "our DFT code", "known_error": "In our tests on 61 crystals, our DFT code and VASP agreed within 0.05 eV on a centre and 1 point on a share nine times in ten, but another choice of orbitals often changes a share by 10 to 60% of itself, and typically moves a centre by 0.1 eV, or by 0.3 for an early metal's d and 0.7 for a metal's p."}, "notes": ["Our DFT code projects the states on free atoms' orbitals, made orthogonal by Löwdin's method, and our own script averages over energy, so counts and shares are approximate.", "A shell's centre is the mean energy of the middle 80% of its filled states, over all its element's atoms, and its marks are the means around their 10% and 90% points. Its count includes its share of the bonds, so a formally empty shell has one too.", "Energies are from the Fermi level, and states are counted down to −12 eV, or −17 for In 5s and In 5p. A shell may have gaps between its marks, so its centre is a mean and needn't be a level. Weight in a distant band can pull a mark far out, and the centre too.", "Densities of states are of both spins, and are converged to about 5%, except beside narrow peaks and in dips. Those at the Fermi level are averaged over about 0.1 eV, so beside a steep edge they take in its tail.", "The rest of the states lies in shells that aren't named, such as most elements' outer s, or in no orbital, as between the atoms. Most metals' empty p shells aren't projected on, so their neighbours' counts and shares take in part of that weight.", "These states are calculated without spin–orbit coupling, which would split In 5p and Ir 5d."], "structure": {"cell": {"a": 4.423, "b": 13.271, "c": 3.155}, "sites": [["Mg", "4i", 0, 0.3323, 0], ["Ir", "2c", 0.5, 0, 0.5], ["Ir", "4j", 0, 0.1693, 0.5], ["In", "2a", 0, 0, 0]], "relaxed_in": "r²SCAN", "starting_structure": "a calculated one from the Alexandria database"}, "values": {"filled_shells": {"Ir 5d": {"electrons_per_atom": 8.4, "centre_eV": -2.05, "lower_mark_eV": -4.0, "upper_mark_eV": -0.6}, "In 5s": {"electrons_per_atom": 1.1, "centre_eV": -6.69, "lower_mark_eV": -9.0, "upper_mark_eV": -3.1}, "In 5p": {"electrons_per_atom": 2.4, "centre_eV": -3.89, "lower_mark_eV": -7.0, "upper_mark_eV": -0.9}}, "states_at_the_fermi_level_per_eV_per_atom": 0.33, "mean_states_per_eV_per_atom_in_ranges_from_the_fermi_level": {"−1.5 to 0 eV": 1.25, "−0.3 to 0 eV": 0.56, "0 to 0.3 eV": 0.29, "0 to 1.5 eV": 0.21}, "shares_at_the_fermi_level_percent": {"Ir 5d": 66, "In 5p": 10, "In 5s": 1, "the rest": 23}, "states_at_the_fermi_level_per_eV_per_atom_of_its_element": {"Ir 5d": 0.43, "In 5s": 0.024, "In 5p": 0.2}}, "ground_state": {"method": "r²SCAN", "program": "our DFT code", "energy_above_hull_meV_per_atom": 63, "magnetic_order": "none"}, "notes_on_the_results": {"notes": ["Within 1.5 eV of the Fermi level the density of states, per eV and atom and averaged over about 0.1 eV, is highest (1.80) at −1.15 eV. It stays above half of that from −2.18 to −0.28 eV, which reaches beyond those 1.5 eV. Within 1.5 eV of the Fermi level it is lowest (0.14) at +1.15 eV.", "The remaining notes are on the crystal's structure and ground state.", "Spin–orbit coupling takes the ground state's density of states at the Fermi level from 0.33 to 0.45 per eV per atom."]}, "run_times": {"this_property": ["Our DFT code, r²SCAN single point with density of states (6 atoms, 891 k-points, 5,376-point k-mesh for the density of states): 19 s on 16 vCPUs (AMD EPYC)."]}}